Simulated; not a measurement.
{"formula": "Sr4IrBi", "space_group": "C2/c", "property": "orbital make-up of the electronic states", "method": {"name": "r²SCAN, with Löwdin's projections of the states", "program": "our DFT code", "known_error": "In our tests on 61 crystals, our DFT code and VASP agreed within 0.05 eV on a centre and 1 point on a share nine times in ten, but another choice of orbitals often changes a share by 10 to 60% of itself, and typically moves a centre by 0.1 eV, or by 0.3 for an early metal's d and 0.7 for a metal's p."}, "notes": ["Our DFT code projects the states on free atoms' orbitals, made orthogonal by Löwdin's method, and our own script averages over energy, so counts and shares are approximate.", "The values leave out spin–orbit coupling.", "The remaining notes are on the crystal's structure and ground state.", "r²SCAN can give a metal moments that are too large, or that the real one lacks, and can choose the wrong order."], "caution": "Some of these results are doubtful; see the notes after them.", "values": {"filled_shells": null, "shares_at_the_fermi_level_percent": null}, "structure": {"cell": {"a": 9.955, "b": 14.72, "c": 6.863, "beta": 119.2}, "sites": [["Sr", "8f", 0.1133, 0.167, 0.0777], ["Sr", "8f", 0.2225, 0.4391, 0.3101], ["Ir", "4e", 0, 0.9996, 0.25], ["Bi", "4e", 0, 0.6335, 0.25]], "relaxed_in": "r²SCAN", "starting_structure": "a calculated one from the Alexandria database"}, "ground_state": {"method": "r²SCAN", "program": "our DFT code", "energy_above_hull_meV_per_atom": 82, "magnetic_order": "ferromagnetic", "kind_of_order_is_decided_in_this_method": false}, "notes_on_the_results": {"notes": ["A run for this analysis departs from the ground state's: a moment differs by 0.22 μB. So one of the two isn't converged, or they are in different states. For that reason its figures, which follow, don't count as the crystal's values. Filled states per atom, of the shells that this analysis covers, with their centre, and in brackets their mean energies around the 10% and the 90% mark: Ir 5d, 8.8 electrons at −1.89 eV (−2.48 to −1.31); Bi 6s, 1.9 electrons at −10.73 eV (−10.80 to −9.73); Bi 6p, 4.9 electrons at −2.22 eV (−2.95 to −1.23). Energies are from the Fermi level, and states are counted down to −12 eV, or −17 for Bi 6s and Bi 6p. A shell may have gaps between its marks, and a little weight in a distant band can pull either one far out.", "A run for this analysis departs from the ground state's: a moment differs by 0.22 μB. So one of the two isn't converged, or they are in different states. For that reason its figures, which follow, don't count as the crystal's values. States at the Fermi level, per eV and per atom of each element: Sr 4d 0.343, Ir 5d 0.096, Bi 6s 0.016 and Bi 6p 0.223. So the states there are 57% Sr 4d, 4% Ir 5d, 1% Bi 6s, 9% Bi 6p and 29% in other orbitals. The d shell of Sr is wide enough to take in part of its neighbours' states, so its share can be too high. All the states, of both spins, per eV and atom: 0.398 at the Fermi level. Below it they average 0.550 over 0.3 eV and 0.450 over 1.5 eV, and above it 0.527 and 0.778. Within 1.5 eV of the Fermi level, and averaged over about 0.1 eV, that density is highest (1.03) at +1.35 eV. It is lowest (0.16) at −1.05 eV.", "The remaining notes are on the crystal's structure and ground state.", "The magnetic order is undecided, since no order with opposed spins was tried."]}, "run_times": {"this_property": ["Our DFT code, r²SCAN single point with density of states, 8 runs (12 atoms, 891-point k-mesh for the density of states, spin-polarised): from 2.9 min (150 k-points) to 6.3 min (441 k-points) on 16 vCPUs (AMD EPYC), summing to 39 min.", "Of these, the runs added for the analysis of the shells (methods run: r²SCAN) used 5.1 vCPU-hours.", "Of these, the runs added for the analysis of the Fermi level (methods run: r²SCAN) used 5.4 vCPU-hours.", "A calculation may also rest on runs that weren't added for it."]}}